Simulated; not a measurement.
{"formula": "LaBiO4", "space_group": "P2_1/c", "property": "vacancy", "of": {"defect": "O vacancy", "site": ["O", "4e", 0.4305, 0.0958, 0.8063], "charge": 0}, "method": {"name": "r²SCAN supercell, relaxed in a fixed cell", "program": "dft", "known_error": "In 25 pure metals the vacancy's energy was 0.3 eV from the measured one on average and up to 1.1 eV off, and O's in twelve oxides 0.8 eV and up to 1.9; no alloy or metallic compound was checked, and of magnetic compounds only two oxides, whose O vacancies were 0.3 and 0.9 eV too high."}, "notes": ["It is in a supercell of 96 atoms that repeats every 11.4 Å.", "In the compound the chemical potential of O is at most its element's, and wherever it is lower, the vacancy costs less by as much.", "Only the neutral defect was calculated, though in a crystal with a gap a charged one may cost less.", "An element's sites are numbered in the order in which the structure lists them.", "The values leave out spin–orbit coupling.", "The remaining notes are on the crystal's structure and ground state.", "The gap in r²SCAN is typically 20 to 30% too narrow, by our tests."], "structure": {"cell": {"a": 7.945, "b": 5.706, "c": 8.001, "beta": 99.07}, "sites": [["La", "4e", 0.1429, 0.2323, 0.3959], ["Bi", "4e", 0.3375, 0.7304, 0.191], ["O", "4e", 0.1169, 0.5146, 0.1681], ["O", "4e", 0.1631, 0.5036, 0.626], ["O", "4e", 0.3283, 0.6259, 0.9365], ["O", "4e", 0.4305, 0.0958, 0.8063]], "relaxed_in": "r²SCAN", "starting_structure": "a calculated one from the Alexandria database"}, "values": {"formation_energy_with_its_atom_put_in_its_element_eV": 1.4, "the_same_with_no_atom_moved_eV": 2.13, "element_as": "O₂ molecules", "change_of_net_moment_muB": 0.0}, "ground_state": {"method": "r²SCAN", "program": "dft", "energy_above_hull_meV_per_atom": 0, "magnetic_order": "none"}, "notes_on_the_results": {"notes": ["Of the sites that DFT relaxed, the cheapest is O4.", "Relaxing moves the nearest atoms: 2 Bi by between 0.10 Å inwards and 0.23 Å outwards.", "The crystal's gap in r²SCAN is 1.34 eV, and the vacancy leaves 2.0 electrons in it, about 0.6 eV above the valence band.", "A learned potential (PET-OMat) gave DFT its first guesses, and found no other low minimum by pushing the atoms around this vacancy. From the undistorted crystal, DFT reached the same energy. Also relaxed: O3, 0.18 eV higher (its largest move is O's 0.32 Å and its highest filled level lies about 0.8 eV above the valence band); O2, 0.40 eV higher (its largest move is La's 0.21 Å and its highest filled level lies about 0.7 eV above the valence band); O1, 0.64 eV higher (its largest move is O's 0.30 Å and its highest filled level lies about 0.9 eV above the valence band)."]}, "run_times": {"this_property": ["The learned potential PET-OMat, relaxations of a supercell with a vacancy (95 atoms, 4 defect positions): 1.9 min on 16 vCPUs (AMD EPYC).", "r²SCAN relaxation in a fixed cell, 8 runs (4 k-points): from 56 s (95 atoms, 10 steps) to 1.9 min (95 atoms, 11 steps) on 16 vCPUs (Intel Xeon), summing to 10 min.", "r²SCAN single point, 20 runs: from 10 s (24 atoms, 64 k-points) to 87 s (95 atoms, 4 k-points, spin-polarised) on 16 vCPUs (Intel Xeon), summing to 18 min.", "Together these used 7.9 vCPU-hours.", "Its runs, timed or not, include those on the perfect crystal, but not any shared ones behind its element's energy."]}}